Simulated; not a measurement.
{"material": "ZnS with Mg on 41.7% of the cation sites, stress-free", "wanted": "its permittivity, stiffness and piezoelectric constants", "series": ["Wurtzites with 20 Mg on cation sites, in a cell of 48 formula units, stress-free: the host changes", "ZnS with n Mg on cation sites, in a cell of 48 formula units, stress-free: the number n changes", "ZnS with 20 X on cation sites, in a cell of 48 formula units, stress-free: the element X changes"], "method": "Plane-wave PAW DFT in our DFT code, at 0 K, in a neutral periodic cell of 48 formula units, Zn28Mg20S48, with a smooth cutoff centred at 570 eV (510 in HSE06). Structures were searched with the learned potential PET-MAD, and relaxed on the forces of r²SCAN+rVV10. The cations are in one fixed quasi-random arrangement. The cell's a and c are relaxed, and it keeps its hexagonal shape. Values in r²SCAN, PBEsol, LDA and HSE06 are each relaxed again in that functional, on its own lattice. Gaps are between the last filled and the first empty level on four k-points that include Γ, after a search for lower electronic states. Optical permittivities and Born charges are by perturbation theory, on k-points that our DFT code refines. The ions' harmonic response, the stiffness and the Berry phases are by finite differences on a shifted 2×2×2 k-mesh, and in HSE06 on those four points.", "definitions": "Permittivities are relative and at fixed strain, stiffnesses are at fixed field, and piezoelectric constants are the proper ones. All are those of one domain, with no part from moving walls, hopping defects or a change of phase. Axis 3 is c, from a cation to the anion that it bonds along c, and the tensors are averaged about it. d33f = e33/C33 and e31f = e31 − e33·C13/C33 are a clamped film's, kt² = e33²/(e33² + ε₀·ε33·C33), and the sound speed is the longitudinal one at open circuit. The effective polar frequency is that at which one vibration with all the Born charges' strength would give the ions' part of the permittivity. The shifts are means along axis 3, for a field or a strain along it, and linearity is tested only there. Coordinations are Hoppe's effective ones.", "known_errors": ["Mean errors of r²SCAN+rVV10 against measurements at room temperature, with marks that were set beforehand: undoped wurtzites' stiffness, 5% on 15 values (mark 10%); undoped wurtzites' piezoelectric constants, 17% on 6 values (mark 20%); undoped wurtzites' static permittivity, 8% on 5 values (mark 15%); d33 in wurtzite alloys other than AlScN, 57% on 4 values (mark 30%), which misses; their gain in d33, 37% on 6 changes with doping (mark 50%); wurtzites' optical permittivity, 12% on 11 values (mark 10%) and 37% on 5 changes with doping (mark 50%), which misses.", "Most alloys' measured values are films' or resonators', and laboratories differ by up to about half, so that error may not all be the method's. Strained films, GaN's piezoelectric constants and hosts other than AlN, GaN and ZnO weren't checked against measurements.", "Against denser k-meshes, in three alloys, the semilocal permittivities, stiffnesses and e33 moved by 0.2% at most, and the shears' e by under 2%.", "In 8 polar cells VASP, along our DFT code's patterns of shifts, differed on average by 12.6% in the ions' part of ε33, 1.2% in e33 and 0.3% in C33.", "In 12 nitride alloys, the standard deviation between two or three quasi-random arrangements was 0 to 8% in e33, 1 to 12% in d33f and 0 to 5% in ε33."], "phases": {"wurtzite": {"static_permittivity_33": {"r²SCAN+rVV10": 7.82, "r²SCAN": 7.9, "PBEsol": 8.37, "LDA": 8.2, "HSE06": 7.85}, "static_permittivity_11": {"r²SCAN+rVV10": 7.37, "r²SCAN": 7.44, "PBEsol": 7.86, "LDA": 7.73, "HSE06": 7.37}, "optical_permittivity_33": {"r²SCAN+rVV10": 4.75, "r²SCAN": 4.7, "PBEsol": 5.25, "LDA": 5.33, "HSE06": 4.55}, "optical_permittivity_11": {"r²SCAN+rVV10": 4.66, "r²SCAN": 4.62, "PBEsol": 5.15, "LDA": 5.23, "HSE06": 4.47}, "e33_C_per_m2": {"r²SCAN+rVV10": 0.41, "r²SCAN": 0.37, "PBEsol": 0.4, "LDA": 0.42, "HSE06": 0.36}, "e31_C_per_m2": {"r²SCAN+rVV10": -0.22, "r²SCAN": -0.2, "PBEsol": -0.21, "LDA": -0.23, "HSE06": -0.19}, "e15_C_per_m2": {"r²SCAN+rVV10": -0.18, "r²SCAN": -0.16, "PBEsol": -0.16, "LDA": -0.17, "HSE06": -0.15}, "d33_pm_per_V": {"r²SCAN+rVV10": 5.5, "r²SCAN": 5.0, "PBEsol": 5.9, "LDA": 5.9, "HSE06": 5.0}, "d31_pm_per_V": {"r²SCAN+rVV10": -2.9, "r²SCAN": -2.6, "PBEsol": -3.0, "LDA": -3.0, "HSE06": -2.6}, "d15_pm_per_V": {"r²SCAN+rVV10": -7.5, "r²SCAN": -6.5, "PBEsol": -7.4, "LDA": -7.6, "HSE06": -6.1}, "d33f_pm_per_V": {"r²SCAN+rVV10": 3.31, "r²SCAN": 3.04, "PBEsol": 3.44, "LDA": 3.38, "HSE06": 3.09}, "e31f_C_per_m2": {"r²SCAN+rVV10": -0.38, "r²SCAN": -0.33, "PBEsol": -0.37, "LDA": -0.4, "HSE06": -0.32}, "thickness_coupling_kt2_percent": {"r²SCAN+rVV10": 1.9, "r²SCAN": 1.6, "PBEsol": 1.8, "LDA": 1.9, "HSE06": 1.6}, "C33_GPa": {"r²SCAN+rVV10": 122, "r²SCAN": 121, "PBEsol": 115, "LDA": 124, "HSE06": 116}, "C11_GPa": {"r²SCAN+rVV10": 110, "r²SCAN": 108, "PBEsol": 104, "LDA": 112, "HSE06": 106}, "C12_GPa": {"r²SCAN+rVV10": 57, "r²SCAN": 55, "PBEsol": 55, "LDA": 60, "HSE06": 53}, "C13_GPa": {"r²SCAN+rVV10": 47, "r²SCAN": 45, "PBEsol": 46, "LDA": 50, "HSE06": 44}, "C44_GPa": {"r²SCAN+rVV10": 23, "r²SCAN": 24, "PBEsol": 22, "LDA": 23, "HSE06": 24}, "sound_speed_along_c_km_per_s": {"r²SCAN+rVV10": 6.21, "r²SCAN": 6.19, "PBEsol": 6.0, "LDA": 6.15, "HSE06": 6.1}, "gap_eV": {"r²SCAN+rVV10": 3.23, "r²SCAN": 3.24, "PBEsol": 2.56, "LDA": 2.59, "HSE06": 3.78}, "lattice_constants_A": {"r²SCAN+rVV10": [3.882, 6.326], "r²SCAN": [3.896, 6.346], "PBEsol": [3.878, 6.315], "LDA": [3.835, 6.252], "HSE06": [3.913, 6.361]}, "what_explains_them_in_r²SCAN+rVV10": {"c_over_a": 1.629, "mean_u": 0.3761, "least_and_most_buckling_of_a_column_A": [0.72, 0.83], "volume_per_cation_site_A3": 41.29, "density_g_per_cm3": 3.231, "by_element": {"Zn": {"coordination": 4.0, "bond_A": 2.341, "bader_charge_e": 0.97, "born_charge_11_33_e": [1.92, 1.99], "shift_against_S_pm_per_MV_per_cm": 0.35, "shift_against_S_pm_per_percent_of_strain": 0.96}, "Mg": {"coordination": 4.0, "bond_A": 2.427, "bader_charge_e": 1.67, "born_charge_11_33_e": [1.91, 2.02], "shift_against_S_pm_per_MV_per_cm": 0.34, "shift_against_S_pm_per_percent_of_strain": 1.66}, "S": {"coordination": 4.0, "bond_A": 2.373, "bader_charge_e": -1.27, "born_charge_11_33_e": [-1.92, -2.0]}}, "effective_polar_frequency_11_33_per_cm": [305, 299], "ions'_part_of_the_permittivity_33": {"linear": 3.07, "between fields of ±1 MV/cm": 3.07}, "with_the_ions_clamped": {"e33_C_per_m2": -0.57, "C33_GPa": 160}, "ions'_part_of_e33_C_per_m2": {"linear": 0.98, "between strains of ±0.5%": 0.98}}}}, "changes": {"from": "ZnS, stress-free", "the wurtzite phase's static permittivity along c": {"r²SCAN+rVV10": -0.81, "r²SCAN": -0.86, "PBEsol": -0.83, "LDA": -0.79, "HSE06": -0.76, "methods_agree_on_the_sign": "yes"}, "the wurtzite phase's e33, in C/m²": {"r²SCAN+rVV10": 0.2, "r²SCAN": 0.21, "PBEsol": 0.23, "LDA": 0.23, "HSE06": 0.2, "methods_agree_on_the_sign": "yes"}, "the wurtzite phase's d33 with its plane clamped, in pm/V": {"r²SCAN+rVV10": 1.96, "r²SCAN": 1.98, "PBEsol": 2.31, "LDA": 2.21, "HSE06": 2.01, "methods_agree_on_the_sign": "yes"}, "the wurtzite phase's thickness coupling kt², in %": {"r²SCAN+rVV10": 1.5, "r²SCAN": 1.4, "PBEsol": 1.6, "LDA": 1.6, "HSE06": 1.4, "methods_agree_on_the_sign": "yes"}, "the wurtzite phase's C33, in GPa": {"r²SCAN+rVV10": -33, "r²SCAN": -31, "PBEsol": -35, "LDA": -40, "HSE06": -27, "methods_agree_on_the_sign": "yes"}}, "r²SCAN+rVV10_structure_of_the_wurtzite_phase": {"cell_A": [[11.647, 0.0, 0.0], [0.0, 13.449, 0.0], [0.0, 0.0, 12.651]], "fractional_positions": {"Zn": "0.9980 0.0030 0.9983; 0.1651 0.2464 0.9981; 0.9959 0.0021 0.5017; 0.1609 0.2501 0.5024; 0.9972 0.1666 0.7507; 0.1614 0.4141 0.7495; 0.9985 0.6693 0.2548; 0.1635 0.9192 0.2506; 0.9952 0.4978 0.5043; 0.9967 0.6668 0.7468; 0.1619 0.9185 0.7500; 0.3323 0.1673 0.2534; 0.5022 0.4140 0.2532; 0.5046 0.2496 0.4990; 0.5025 0.7503 0.9986; 0.5023 0.9195 0.2510; 0.5031 0.9158 0.7502; 0.8333 0.2496 0.9949; 0.6712 0.0004 0.5022; 0.8341 0.2494 0.5059; 0.6706 0.1645 0.7472; 0.8334 0.4166 0.7493; 0.6662 0.4994 0.9987; 0.8352 0.9150 0.2539; 0.6725 0.4989 0.5022; 0.8335 0.7495 0.5017; 0.6710 0.6679 0.7514; 0.8357 0.9176 0.7463", "Mg": "0.9999 0.1635 0.2488; 0.1657 0.4146 0.2504; 0.9976 0.4966 0.9965; 0.1624 0.7540 0.0002; 0.1609 0.7525 0.4986; 0.3326 0.9999 0.0023; 0.5018 0.2514 0.0012; 0.3334 0.0037 0.4965; 0.3317 0.1641 0.7464; 0.5039 0.4158 0.7455; 0.3342 0.4985 0.0006; 0.3339 0.6697 0.2492; 0.3325 0.4961 0.4988; 0.5062 0.7519 0.5012; 0.3319 0.6686 0.7512; 0.6705 0.9986 0.9976; 0.6681 0.1651 0.2525; 0.8327 0.4178 0.2501; 0.8346 0.7507 0.9977; 0.6673 0.6676 0.2484", "S": "0.9978 0.9944 0.1838; 0.1705 0.2454 0.1833; 0.9970 0.1665 0.4422; 0.1572 0.4136 0.4422; 0.9989 0.0025 0.6867; 0.1589 0.2504 0.6868; 0.9988 0.1673 0.9366; 0.1662 0.4093 0.9347; 0.0004 0.5073 0.1883; 0.1604 0.7543 0.1933; 0.9928 0.6615 0.4393; 0.1587 0.9230 0.4349; 0.9982 0.5002 0.6895; 0.1590 0.7539 0.6910; 0.9999 0.6642 0.9304; 0.1603 0.9228 0.9344; 0.3333 0.0007 0.1964; 0.4960 0.2498 0.1937; 0.3319 0.1769 0.4390; 0.5093 0.4145 0.4390; 0.3332 0.9913 0.6892; 0.5063 0.2447 0.6836; 0.3305 0.1688 0.9379; 0.5052 0.4190 0.9364; 0.3390 0.4972 0.1933; 0.5010 0.7580 0.1840; 0.3341 0.6683 0.4411; 0.5076 0.9217 0.4355; 0.3266 0.4964 0.6909; 0.5074 0.7512 0.6926; 0.3359 0.6704 0.9434; 0.5008 0.9129 0.9348; 0.6701 0.9947 0.1902; 0.8339 0.2502 0.1799; 0.6707 0.1657 0.4448; 0.8336 0.4129 0.4433; 0.6685 0.9989 0.6879; 0.8339 0.2506 0.6903; 0.6709 0.1676 0.9324; 0.8264 0.4135 0.9342; 0.6609 0.4978 0.1837; 0.8386 0.7528 0.1902; 0.6738 0.6624 0.4403; 0.8342 0.9155 0.4399; 0.6743 0.5046 0.6864; 0.8336 0.7519 0.6874; 0.6638 0.6638 0.9370; 0.8402 0.9188 0.9305"}}, "run_times": ["one phase's search with PET-MAD, and its r²SCAN+rVV10 relaxations in our DFT code, 2 runs (96 atoms): 129 to 181 s each on 8 vCPUs (AMD EPYC, Intel Xeon).", "r²SCAN+rVV10 relaxations and responses to fields and strains, for 1 phase, in our DFT code (96 atoms): 3,723 s on 16 vCPUs (AMD EPYC).", "the phases relaxed again in r²SCAN, in our DFT code, with steps from PET-MAD (96 atoms): 109 s on 8 vCPUs (Intel Xeon).", "r²SCAN relaxations and responses to fields and strains, for 1 phase, in our DFT code (96 atoms): 2,455 s on 16 vCPUs (AMD EPYC).", "the phases relaxed again in PBEsol, in our DFT code, with steps from PET-MAD (96 atoms): 84 s on 8 vCPUs (Intel Xeon).", "PBEsol relaxations and responses to fields and strains, for 1 phase, in our DFT code (96 atoms): 4,537 s on 16 vCPUs (AMD EPYC).", "the phases relaxed again in LDA, in our DFT code, with steps from PET-MAD (96 atoms): 70 s on 8 vCPUs (AMD EPYC).", "LDA relaxations and responses to fields and strains, for 1 phase, in our DFT code (96 atoms): 3,035 s on 16 vCPUs (AMD EPYC).", "HSE06 relaxations and responses to fields and strains, for 1 phase, in our DFT code (96 atoms): 356 s on one H100."]}